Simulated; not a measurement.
{"formula": "Na2YPuO6", "space_group": "R3", "property": "orbital make-up of the electronic states", "method": {"name": "r²SCAN+U (U = 1 eV on Pu), with Löwdin's projections of the states", "program": "dft", "known_error": "We haven't tested it with a U on an f shell, and without a U another choice of orbitals often changes a share by 10 to 60% of itself, and typically moves a centre by 0.1 eV, or by 0.3 for an early metal's d and 0.7 for a metal's p."}, "notes": ["The DFT code projects the states on free atoms' orbitals, made orthogonal by Löwdin's method, and our own script averages over energy, so counts and shares are approximate.", "A shell's centre is the mean energy of the middle 80% of its filled states, over all its element's atoms, and its marks are the means around their 10% and 90% points. Its count includes its share of the bonds, so a formally empty shell has one too.", "What a shell has below the lowest energy that is counted, as in the 2s bands of N, O and F, is left out, so its count can be short.", "Energies are from the valence-band top, and states are counted down to −12 eV. A shell may have gaps between its marks, so its centre is a mean and needn't be a level. Weight in a distant band can pull a mark far out, and the centre too.", "The U lowers the filled states of the shell that it acts on and raises the empty ones, so these figures depend on its size.", "In reality the 5f states of Pu are much changed by spin–orbit coupling and by correlation, which are left out, so their figures are only a rough guide.", "The shares of the highest filled and the lowest empty state are means over any states that are degenerate with them. Those within 0.3 eV can differ, since a flatter band nearby can outweigh that state.", "The rest of the states lies in shells that aren't named, such as most elements' outer s, or in no orbital, as between the atoms. Most metals' empty p shells aren't projected on, so their neighbours' counts and shares take in part of that weight.", "The d shells of Y and Pu are wide enough to take in part of the neighbours' states, so their weight in the filled states can be too high.", "The remaining notes are on the crystal's structure and ground state.", "With spin–orbit coupling a gap in r²SCAN+U is usually too narrow, so it needn't be nearer the real one than the gap without.", "r²SCAN+U can choose the wrong magnetic order, or give one to a crystal that really has none."], "caution": "The crystal's structure or ground state is in some doubt; see the notes after the results.", "structure": {"cell": {"a": 5.742, "c": 14.464}, "sites": [["Na", "3a", 0, 0, 0], ["Na", "3a", 0, 0, 0.499], ["Y", "3a", 0, 0, 0.2316], ["Pu", "3a", 0, 0, 0.729], ["O", "9b", 0.0165, 0.4135, 0.4721], ["O", "9b", 0.084, 0.722, 0.3138]], "relaxed_in": "r²SCAN+U (U = 1 eV on Pu)", "starting_structure": "a calculated one from the Alexandria database"}, "values": {"filled_shells": {"Y 4d": {"electrons_per_atom": 1.1, "centre_eV": -2.29, "lower_mark_eV": -3.5, "upper_mark_eV": -0.6}, "Pu 6d": {"electrons_per_atom": 1.7, "centre_eV": -2.99, "lower_mark_eV": -3.5, "upper_mark_eV": -2.2}, "Pu 5f": {"electrons_per_atom": 4.7, "centre_eV": -1.7, "lower_mark_eV": -2.7, "upper_mark_eV": -0.7}, "O 2p": {"electrons_per_atom": 4.7, "centre_eV": -1.7, "lower_mark_eV": -3.3, "upper_mark_eV": -0.3}}, "shares_within_0.3_eV_of_the_valence_band_top_percent": {"O 2p": 88, "Pu 5f": 5, "Y 4d": 1, "the rest": 6}, "shares_within_0.3_eV_of_the_conduction_band_bottom_percent": {"Pu 5f": 77, "O 2p": 18, "Y 4d": 2, "the rest": 3}, "shares_of_the_highest_filled_state_percent": {"O 2p": 89, "Pu 5f": 4, "Y 4d": 1, "the rest": 6}, "shares_of_the_lowest_empty_state_percent": {"Pu 5f": 79, "O 2p": 14, "Y 4d": 5, "the rest": 2}}, "ground_state": {"method": "r²SCAN+U", "program": "dft", "energy_above_hull_meV_per_atom": 49, "magnetic_order": "antiferromagnetic"}, "notes_on_the_results": {"notes": ["The remaining notes are on the crystal's structure and ground state.", "The ground state's moments on plutonium are the spins alone, without the orbital moments that spin–orbit coupling brings. The real moments on plutonium, and their order, may be quite different, or they may vanish.", "The electrons with a U may settle in several states, and this is the lowest that a search found in this cell."]}, "run_times": {"this_property": ["r²SCAN+U single point with density of states (20 atoms, 5×5×5 k-mesh, 12×12×12 k-mesh for the density of states, spin-polarised): 4.9 min on 16 vCPUs (Intel Xeon)."]}}